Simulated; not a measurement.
{"formula": "Cs3V2Cl9", "space_group": "P6_3/mmc", "property": "relaxed structure and formation energy", "method": {"name": "r²SCAN+U+rVV10 (U = 1 eV on V)", "program": "dft", "known_error": "On oxides and halides with a U in our tests, it missed measured formation enthalpies by 0.03 eV per atom and volumes by 2% on average. Its competing phases and elements may have used any of our builds. Put on one zero, their energies agreed within 0.13 meV per atom in nine of ten, but about one magnetic run in fifty ended in another state."}, "notes": ["A learned potential took the relaxation's first steps, and DFT finished it. No distortion of lower symmetry was looked for, except any that an order of spins or orbitals brings, so the crystal may be unstable against one.", "The hull is built from a list of measured and predicted phases of these elements, in the same method. Most of those were relaxed by a learned potential and then loosely by DFT, which in a few left the potential's cell as it was.", "The energies of the metals with a U, and of O₂, F₂ and Cl₂, each have a shift that is fitted to measured formation enthalpies.", "A label such as Cs1 counts that element's sites, in the structure's order.", "The formation energy is relative to bcc Cs, V's fitted energy and Cl₂'s fitted energy.", "Our list of phases has no other structure of this formula, so none was compared.", "In our tests on five chlorides and bromides, the gap in r²SCAN with a U was up to 1.5 eV too narrow.", "r²SCAN+U+rVV10 can choose the wrong magnetic order, or give one to a crystal that really has none."], "caution": "Some of these results are doubtful; see the notes after them.", "structure": {"cell": {"a": 7.19, "c": 17.747}, "sites": [["Cs", "2b", 0, 0, 0.25], ["Cs", "4f", "1/3", "2/3", 0.0799], ["V", "4f", "1/3", "2/3", 0.6569], ["Cl", "6h", 0.5152, 0.0304, 0.25], ["Cl", "12k", 0.1748, 0.3496, 0.5899]], "relaxed_in": "r²SCAN+U+rVV10 (U = 1 eV on V)", "before_relaxation": {"source": "a calculated one from the Materials Project", "space_group": "P6_3/mmc", "cell": {"a": 7.312, "c": 18.054}, "sites": [["Cs", "2b", 0, 0, 0.25], ["Cs", "4f", "1/3", "2/3", 0.0784], ["V", "4f", "1/3", "2/3", 0.6584], ["Cl", "6h", 0.518, 0.036, 0.25], ["Cl", "12k", 0.1774, 0.3548, 0.5924]]}}, "values": {"formation_energy_eV_per_atom": -1.935, "energy_above_hull_meV_per_atom": 0, "band_gap_eV": 1.41, "gap_is_direct": false, "least_direct_gap_eV": 1.52, "density_g_per_cm3": 3.43, "volume_Å3_per_atom": 28.37, "magnetic_order": "antiferromagnetic", "kind_of_order_is_decided_in_this_method": false, "net_moment_μB_per_formula_unit": 0.0, "dimensions_of_bonding": 3, "is_polar": false, "nearest_neighbours_Å": {"V–Cl": 2.3, "Cs–Cl": 3.58}, "neighbours": {"Cs1": "12 Cl (6 at 3.58 and 6 at 3.60 Å) [CsCl₁₂ anticuboctahedron]", "Cs2": "12 Cl (9 at 3.60 and 3 at 3.77 Å) [CsCl₁₂ cuboctahedron]", "V": "6 Cl (3 at 2.30 and 3 at 2.51 Å) [VCl₆ octahedron, angles 81 to 96°]", "Cl1": "2 V at 2.51 Å (82° apart) and 4 Cs (2 at 3.60 and 2 at 3.77 Å)", "Cl2": "1 V at 2.30 Å and 4 Cs (1 at 3.58 and 3 at 3.60 Å)"}, "shortest_distances_of_other_pairs_Å": {"V–V": 3.3}, "lowest_mixture_of_other_formulas": [{"formula": "Cs2VCl5", "space_group": "P4/mmm", "share_of_atoms": 0.857, "formation_energy_eV_per_atom": -1.961, "structure_is_from": "Alexandria"}, {"formula": "VCl3", "space_group": "P-1", "share_of_atoms": 0.143, "formation_energy_eV_per_atom": -1.498, "structure_is_from": "the Materials Project"}], "energy_above_that_mixture_meV_per_atom": -40}, "notes_on_the_results": {"notes": ["The lowest orders that were compared lie within 1 meV per magnetic atom of each other, so in this method the crystal would order only below about 10 K, if at all, unless other pairs of spins couple more strongly.", "Through its 6 Cl, V shares a face with 1 V. That count leaves out Cs.", "The magnetic order is undecided, since the lowest states are too close to rank with confidence.", "The gap depends on the order: in r²SCAN+U+rVV10 and on the same k-points, another state, with a net moment of 4.0 μB per formula unit, has a gap that is 0.28 eV narrower.", "Occupations of the d shells' natural orbitals, out of 1 for each spin, with U = 1 eV on V: V, majority 0.99 × 2, 0.28 × 2, 0.15 and minority 0.23 × 2, 0.10, 0.07 × 2.", "The electrons with a U may settle in several states, and this is the lowest that a search found in this cell.", "The band gap is indirect, from M to Γ. The least direct gap lies at a point near k = (0.22, 0, 0). Here k is in the reciprocal axes of the conventional cell."]}, "run_times": {"relaxation_and_ground_state": ["r²SCAN+U+rVV10 single point, 17 runs (spin-polarised): from 15 s (28 atoms, 18 k-points, light settings) to 51 s (28 atoms, 81 k-points) on 16 vCPUs (AMD EPYC), summing to 7.6 min.", "r²SCAN+U+rVV10 search for the lowest filling of the orbitals, 2 runs (28 atoms, 4 k-points, spin-polarised, light settings): 34 s to 2.7 min each on 4 vCPUs (AMD EPYC).", "r²SCAN+U+rVV10 relaxation (28 atoms, 18 k-points, spin-polarised, 6 steps): 28 s on 16 vCPUs (AMD EPYC).", "r²SCAN+U+rVV10 single point (28 atoms, 32 k-points, light settings): 3.6 min on 4 vCPUs (AMD EPYC).", "r²SCAN+U+rVV10 single point with band energies, 2 runs (28 atoms, 81 k-points, spin-polarised): 39 s (bands at 33 k-points) and 41 s (bands at 26 k-points) on 16 vCPUs (AMD EPYC).", "Together these used 3.0 vCPU-hours."]}}